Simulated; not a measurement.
{"formula": "AgHg3Cl8", "space_group": "P-1", "property": "electric field gradients and quadrupole couplings", "method": {"name": "r²SCAN+rVV10", "program": "dft", "known_error": "These runs use the DFT code's usual PAW data, as the ground state did."}, "notes": ["The gradients are for atoms at rest. Vzz is the tensor's principal value of largest size. A coupling is the size of eQVzz/h, for the isotope's tabulated quadrupole moment Q (Stone, IAEA, INDC(NDS)-0833, 2021). A site's number counts its element's sites in the structure's order.", "Spin–orbit coupling is left out, which can move the gradients at and beside Hg. In our tests it moved some heavy elements' by next to nothing, and Bi's in Bi₂Se₃ by over half.", "The gradients are those of the magnetic state, whose order, uneven filling of the orbitals or slight distortion can give a site a gradient or an asymmetry that the structure's symmetry forbids. Where it makes a site's atoms differ, the largest is given. An NQR line leaves out the hyperfine field of that order, which would split it.", "The remaining notes are on the crystal's structure and ground state.", "Without a U, the gap in r²SCAN+rVV10 of a compound with moments on an open d shell can be several times too narrow.", "r²SCAN+rVV10 can choose the wrong magnetic order, or give one to a crystal that really has none."], "caution": "Some of these results are doubtful; see the notes after them.", "structure": {"cell": {"a": 7.09, "b": 7.588, "c": 7.389, "alpha": 119.84, "beta": 109.33, "gamma": 95.06}, "sites": [["Ag", "1a", 0, 0, 0], ["Hg", "1c", 0, 0.5, 0], ["Hg", "1f", 0.5, 0, 0.5], ["Hg", "1h", 0.5, 0.5, 0.5], ["Cl", "2i", 0.2434, 0.785, -0.0073], ["Cl", "2i", 0.2337, 0.2498, -0.0152], ["Cl", "2i", 0.2297, 0.7737, 0.4856], ["Cl", "2i", 0.2542, 0.2894, 0.5213]], "relaxed_in": "r²SCAN+rVV10", "starting_structure": "a calculated one from the Alexandria database"}, "values": {"sites": {"Ag": {"Vzz_1e21_V_per_m2": -6.29, "asymmetry": 0.21}, "Hg1": {"Vzz_1e21_V_per_m2": 15.0, "asymmetry": 0.89, "Vzz_axis": "at 88° to its shortest bond (to Cl)", "isotope": "201Hg", "quadrupole_coupling_size_MHz": 141, "highest_NQR_line_MHz": 79.1}, "Hg2": {"Vzz_1e21_V_per_m2": -41.3, "asymmetry": 0.28, "Vzz_axis": "towards a neighbouring Cl", "isotope": "201Hg", "quadrupole_coupling_size_MHz": 387, "highest_NQR_line_MHz": 196}, "Hg3": {"Vzz_1e21_V_per_m2": -48.3, "asymmetry": 0.17, "Vzz_axis": "towards a neighbouring Cl", "isotope": "201Hg", "quadrupole_coupling_size_MHz": 452, "highest_NQR_line_MHz": 227}, "Cl1": {"Vzz_1e21_V_per_m2": 9.75, "asymmetry": 0.92, "isotope": "35Cl", "quadrupole_coupling_size_MHz": 19.3, "highest_NQR_line_MHz": 10.9}, "Cl2": {"Vzz_1e21_V_per_m2": -10.6, "asymmetry": 0.76, "isotope": "35Cl", "quadrupole_coupling_size_MHz": 21.0, "highest_NQR_line_MHz": 11.5}, "Cl3": {"Vzz_1e21_V_per_m2": 15.7, "asymmetry": 0.28, "isotope": "35Cl", "quadrupole_coupling_size_MHz": 31.1, "highest_NQR_line_MHz": 15.8}, "Cl4": {"Vzz_1e21_V_per_m2": 18.5, "asymmetry": 0.2, "isotope": "35Cl", "quadrupole_coupling_size_MHz": 36.6, "highest_NQR_line_MHz": 18.4}}}, "ground_state": {"method": "r²SCAN+rVV10", "program": "dft", "energy_above_hull_meV_per_atom": 18, "magnetic_order": "antiferromagnetic"}, "notes_on_the_results": {"notes": ["We haven't compared a gradient at Hg1, Hg2 and Hg3 with measurement, so the known error doesn't cover it.", "Where the asymmetry is near 1, Vzz's sign and axis say little."]}, "run_times": {"this_property": ["r²SCAN+rVV10 single point with electric field gradients (24 atoms, 75 k-points, spin-polarised): 61 s on 16 vCPUs (Intel Xeon)."]}}